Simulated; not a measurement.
{"formula": "Gd3CuSiS7", "space_group": "P6_3", "property": "lattice thermal conductivity", "of": {"temperature_K": 300}, "method": {"name": "the phonons' Boltzmann equation with three-phonon, four-phonon and isotope scattering but none by spins, and wave-like tunnelling between branches, on forces from r²SCAN", "program": "The DFT code, phono3py 4.13 and FourPhonon 1.3, with our own scripts for the force constants", "known_error": "In our test of r²SCAN near 300 K on 44 crystals that are bonded in three dimensions, it lay typically 13% above single crystals' measured values and 50% above polycrystals', and one in ten was off by a factor of 2. None of those was a metal or a magnet, or held hydrogen."}, "notes": ["The crystal is taken as perfectly ordered, and any mixing of its elements on one kind of site, as in a solid solution, would usually lower the conductivity, and greatly if their masses differ widely.", "The conductivity is a mean over directions, for the perfect lattice as it is at 0 K, whether or not that survives to this temperature.", "The force constants were fitted to the forces in 58 randomly displaced supercells, with Born charges found by perturbation theory with PBEsol, on the crystal as relaxed in that.", "The strongest bonds set the cubic forces' share, which says little of a loosely held atom.", "The carriers' medians are weighted by the heat that each mode carries, and that of the free path needn't be the product of the other two. These medians follow whichever modes still carry the heat, so more scattering can raise them.", "Branches are counted from the lowest at each wavevector.", "The phonons' mesh has 275 wavevectors, and a listed mode's share of the heat is that of all its equivalent wavevectors together. The modes nearest Γ also stand for the longer waves that the mesh misses, so their shares, and those of the lowest frequencies, depend on the mesh.", "Tunnelling between branches is in the conductivity, and is left out of the shares of the heat and of the medians.", "An element's sites are numbered in the order in which the structure lists them.", "The heat capacity and the diffusivity too are the vibrations' alone.", "Wavevectors q are in the reciprocal axes of the conventional cell.", "The remaining notes are on the crystal's structure and ground state.", "The gap in r²SCAN is typically 20 to 30% too narrow, by our tests.", "r²SCAN can choose the wrong magnetic order, or give one to a crystal that really has none."], "caution": "The crystal's structure or ground state is in some doubt; see the notes after the results.", "values": {"conductivity_W_per_m_K": 2.3, "conductivity_by_axis_W_per_m_K": {"a": 2.1, "b": 2.1, "c": 2.8}, "isotopically_pure_conductivity_W_per_m_K": 2.3, "conductivity_in_100_nm_grains_W_per_m_K": 1.5, "conductivity_by_axis_within_one_100_nm_grain_W_per_m_K": {"a": 1.3, "b": 1.3, "c": 1.9}, "frequency_below_which_heat_is_carried_in_100_nm_grains_cm-1": {"50%": 44, "90%": 115}, "percent_of_heat_by_the_lowest_three_branches_in_100_nm_grains": 69, "lattice_thermal_diffusivity_mm2_per_s": 1.3, "isochoric_heat_capacity_MJ_per_m3_K": 1.8, "heat_carriers": {"median_free_path_nm": 52, "median_speed_km_per_s": 2.4, "median_lifetime_ps": 19, "percent_of_heat_capacity_that_carries_half_the_heat": 0.37}, "frequency_below_which_heat_is_carried_cm-1": {"50%": 39, "90%": 90}, "percent_of_heat_by_frequency_cm-1": {"0 to 20": 5, "20 to 40": 46, "40 to 60": 29, "60 to 80": 8, "80 to 100": 2, "100 to 120": 3, "120 to 140": 1, "over 140": 5}, "percent_of_heat_by_branch": {"1": 24, "2": 30, "3": 26, "4": 3, "5": 2, "6": 2, "7 to 72": 13}, "modes_that_carry_the_most_heat": [{"branch": 3, "at": "q = (1/5, 0, 1/11)", "equivalent_wavevectors": 12, "frequency_cm-1": 44, "speed_km_per_s": 4.3, "lifetime_ps": 20, "percent_of_heat": 10.0}, {"branch": 3, "at": "q = (1/5, 0, 0)", "equivalent_wavevectors": 6, "frequency_cm-1": 37, "speed_km_per_s": 4.4, "lifetime_ps": 23, "percent_of_heat": 7.9}, {"branch": 2, "at": "q = (1/5, 0, 1/11)", "equivalent_wavevectors": 12, "frequency_cm-1": 26, "speed_km_per_s": 2.6, "lifetime_ps": 34, "percent_of_heat": 6.4}, {"branch": 2, "at": "q = (1/5, 0, 0)", "equivalent_wavevectors": 6, "frequency_cm-1": 22, "speed_km_per_s": 2.7, "lifetime_ps": 49, "percent_of_heat": 6.1}, {"branch": 1, "at": "q = (1/5, 0, 1/11)", "equivalent_wavevectors": 12, "frequency_cm-1": 23, "speed_km_per_s": 2.4, "lifetime_ps": 30, "percent_of_heat": 5.0}, {"branch": 1, "at": "q = (1/5, 0, 0)", "equivalent_wavevectors": 6, "frequency_cm-1": 21, "speed_km_per_s": 2.6, "lifetime_ps": 37, "percent_of_heat": 4.5}, {"branch": 3, "at": "q = (0, 0, 1/11)", "equivalent_wavevectors": 2, "frequency_cm-1": 24, "speed_km_per_s": 4.4, "lifetime_ps": 55, "percent_of_heat": 4.1}, {"branch": 2, "at": "q = (0, 0, 1/11)", "equivalent_wavevectors": 2, "frequency_cm-1": 15, "speed_km_per_s": 2.7, "lifetime_ps": 89, "percent_of_heat": 2.4}], "heat_capacity_weighted_anharmonic_linewidth_percent_of_frequency": 1.7, "cubic_forces_at_classical_thermal_displacements_percent_of_harmonic": 16, "four_phonon_percent_of_heat_carrying_phonons_scattering": 5, "tunnelling_percent_of_conductivity": 8}, "structure": {"cell": {"a": 9.976, "c": 5.72}, "sites": [["Gd", "6c", 0.1271, 0.3571, 0], ["Cu", "2a", 0, 0, 0.4634], ["Si", "2b", "1/3", "2/3", 0.5888], ["S", "2b", "1/3", "2/3", 0.2217], ["S", "6c", 0.0911, 0.2544, 0.4771], ["S", "6c", 0.1088, 0.5851, 0.7349]], "relaxed_in": "r²SCAN", "starting_structure": "a calculated one from the Materials Project"}, "ground_state": {"method": "r²SCAN", "program": "dft", "energy_above_hull_meV_per_atom": 0, "magnetic_order": "ferrimagnetic", "kind_of_order_is_decided_in_this_method": false}, "notes_on_the_results": {"notes": ["The forces are those of the ferrimagnetic state that was calculated, at 0 K. Its spins then have less symmetry than the crystal, so the fit averages the force constants over their domains, and misses the harmonic forces by 0.4%. Heat that the spins carry is left out, and so is their scattering of phonons. That scattering would lower the lattice's part, above all where the spins are disordered. In our test at 300 K, MnF₂, MnO and MnTe, and NiO and Fe₂O₃ with a U, came out at 0.7 to 1.4 times their measured conductivities, but Cr₂O₃ at 3.4 times.", "The conductivity would be 6% higher without four-phonon scattering, and unchanged in the relaxation-time approximation.", "Our own correction for the longest sound waves, which phono3py's mesh samples poorly, gives 17% of the conductivity.", "The grains' walls are taken to scatter every phonon. The conductivity in grains includes 0.18 W/(m K) of tunnelling, which was calculated again with the walls' scattering added to the modes' widths. The values by axis within one grain include tunnelling.", "Tunnelling isn't calculated again for the mean values without four-phonon scattering and with one isotope of each element, but is held at 0.18 W/(m K).", "By the fitted force constants, the lowest optical mode at Γ is 50 cm⁻¹, moving the atoms mostly perpendicular to c, with 80% of its kinetic energy on Gd and 14% on S (10% on S2); and the lowest mode of the waves that double the cell, at M, is 44 cm⁻¹, moving the atoms mostly perpendicular to c, with 70% of its kinetic energy on Gd and 20% on S (12% on S2). A mode can be low because its atoms are heavy, so these shares needn't show which atom is held most loosely.", "A separate calculation of its harmonic spectrum, by frozen waves, found no imaginary mode at its own wavevectors.", "The remaining notes are on the crystal's structure and ground state.", "The magnetic order is undecided, since the lowest states are too close to rank with confidence.", "The gap depends on the order: in r²SCAN and on the same k-points, another state, with opposed spins and no net moment, has a gap that is 0.05 eV wider."]}, "run_times": {"this_property": ["Drawing of randomly displaced supercells: 2 s on 4 vCPUs (AMD EPYC).", "r²SCAN single point, 62 runs (spin-polarised): from 27 s (72 atoms, 3 k-points) to 4.0 min (120 atoms, 12 k-points) on 16 vCPUs (AMD EPYC), summing to 75 min.", "PBEsol single point (24 atoms, 36 k-points, spin-polarised): 63 s on 4 vCPUs (AMD EPYC).", "PBEsol single point (24 atoms, 96 k-points, spin-polarised): 27 s on 16 vCPUs (AMD EPYC).", "PBEsol relaxation (24 atoms, 36 k-points, spin-polarised, 6 steps): 33 s on 16 vCPUs (AMD EPYC).", "PBEsol single point with band energies, 2 runs (24 atoms, 96 k-points, spin-polarised): 51 s (bands at 26 k-points) and 91 s (bands at 74 k-points) on 16 vCPUs (AMD EPYC).", "PBEsol DFPT permittivity and Born charges with their ground state (24 atoms, 48 k-points, further k-points of its own for the field's response, spin-polarised): 3.5 min on 16 vCPUs (AMD EPYC).", "phono3py and FourPhonon, phonon Boltzmann transport with three-phonon scattering and randomly sampled four-phonon processes, after a fit of force constants to given forces (24 atoms, 275 three-phonon q-points): 4.0 min on 16 vCPUs (AMD EPYC).", "Together these used 23 vCPU-hours."]}}